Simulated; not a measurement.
{"formula": "Rb4RhTeCl12", "space_group": "P4/mmm", "property": "relaxed structure and formation energy", "method": {"name": "r²SCAN+rVV10", "program": "dft"}, "notes": ["A learned potential took the relaxation's first steps, and DFT finished it. No distortion of lower symmetry was looked for, except any that an order of spins or orbitals brings, so the crystal may be unstable against one.", "The values with spin–orbit coupling rest on a further run, with no atom moved and the spins started along c. All the others leave it out.", "The hull is built from a list of measured and predicted phases of these elements, in the same method. Most of those were relaxed by a learned potential and then loosely by DFT, which in a few left the potential's cell as it was.", "In our tests the cohesive energies of 22 transition metals missed by 0.4 eV per atom on average, and a compound carries its elements' errors in proportion.", "The states at the Fermi level are averaged over about 0.1 eV.", "A label such as Cl1 counts that element's sites, in the structure's order.", "The formation energy is relative to bcc Rb, fcc Rh, trigonal Te and Cl₂ molecules.", "Our list of phases has no other structure of this formula, so none was compared.", "Without a U, r²SCAN+rVV10 can turn an insulating oxide or halide with moments into a metal.", "The magnetic orders were compared without spin–orbit coupling, which is strong on Rh, and can change which is lowest.", "r²SCAN+rVV10 can give a metal moments that are too large, or that the real one lacks, and can choose the wrong order."], "caution": "Some of these results are doubtful; see the notes after them.", "structure": {"cell": {"a": 6.955, "c": 10.147}, "sites": [["Rb", "4i", 0, 0.5, 0.239], ["Rh", "1a", 0, 0, 0], ["Te", "1d", 0.5, 0.5, 0.5], ["Cl", "2g", 0, 0, 0.2316], ["Cl", "2h", 0.5, 0.5, 0.2508], ["Cl", "4j", 0.2366, 0.2366, 0], ["Cl", "4k", 0.2452, 0.2452, 0.5]], "relaxed_in": "r²SCAN+rVV10", "before_relaxation": {"source": "a guess, made by putting other elements into another crystal's structure, and relaxing or resizing it with learned potentials", "space_group": "P4/mmm", "cell": {"a": 7.091, "c": 10.203}, "sites": [["Rb", "4i", 0, 0.5, 0.2351], ["Rh", "1a", 0, 0, 0], ["Te", "1d", 0.5, 0.5, 0.5], ["Cl", "2g", 0, 0, 0.229], ["Cl", "2h", 0.5, 0.5, 0.2511], ["Cl", "4j", 0.2334, 0.2334, 0], ["Cl", "4k", 0.2489, 0.2489, 0.5]]}}, "values": {"formation_energy_eV_per_atom": -1.546, "energy_above_hull_meV_per_atom": 0, "cohesive_energy_eV_per_atom": 3.07, "band_gap_eV": 0.0, "states_at_fermi_level_per_eV_per_atom": 0.4, "unenhanced_sommerfeld_coefficient_mJ_per_K2_per_mol_of_atoms": 0.95, "density_g_per_cm3": 3.38, "volume_Å3_per_atom": 27.27, "magnetic_order": "ferromagnetic", "kind_of_order_is_decided_in_this_method": false, "net_moment_μB_per_formula_unit": 0.8, "formation_energy_with_spin_orbit_eV_per_atom": -1.544, "band_gap_with_spin_orbit_eV": 0.0, "states_at_fermi_level_with_spin_orbit_per_eV_per_atom": 0.44, "dimensions_of_bonding": 3, "is_polar": false, "nearest_neighbours_Å": {"Rh–Cl": 2.33, "Te–Cl": 2.51, "Rb–Cl": 3.46}, "neighbours": {"Rb": "12 Cl (4 at 3.46, 4 at 3.48 and 4 at 3.61 Å) [RbCl₁₂ cuboctahedron]", "Rh": "6 Cl (4 at 2.33 and 2 at 2.35 Å) [RhCl₆ octahedron]", "Te": "6 Cl (4 at 2.51 and 2 at 2.53 Å) [TeCl₆ octahedron]", "Cl1 and Cl3": "1 Rh at 2.33 to 2.35 Å and 4 Rb at 3.46 to 3.48 Å", "Cl2 and Cl4": "1 Te at 2.51 to 2.53 Å and 4 Rb at 3.48 to 3.61 Å"}, "lowest_mixture_of_other_formulas": [{"formula": "Rb2RhCl6", "space_group": "Fm-3m", "share_of_atoms": 0.5, "formation_energy_eV_per_atom": -1.533, "structure_is_from": "Alexandria"}, {"formula": "Rb2TeCl6", "space_group": "Fm-3m", "share_of_atoms": 0.5, "formation_energy_eV_per_atom": -1.558, "structure_is_from": "the Materials Project"}], "energy_above_that_mixture_meV_per_atom": -1}, "notes_on_the_results": {"notes": ["The relaxed crystal is itself among the listed phases, one built by analogy with a form of Rb₄RhSbCl₁₂.", "The magnetic order is undecided, since the lowest states are too close to rank with confidence.", "Its Fermi level lies about 0.3 eV below a gap of about 1.5 eV, with 1 hole between them for every 18 atoms."], "on_the_method": {"known_error": "On compounds with a large volume per atom in our tests, it missed measured formation enthalpies by 0.06 eV per atom and volumes by 1.7% on average. Its competing phases and elements may have used any of our builds. Put on one zero, their energies agreed within 0.13 meV per atom in nine of ten, but about one magnetic run in fifty ended in another state."}}, "run_times": {"relaxation_and_ground_state": ["The learned potential PET-MAD, first guess at the structure, which DFT may not use (18 atoms): 9 s on 4 vCPUs (AMD EPYC).", "r²SCAN+rVV10 single point, 3 runs (18 atoms): from 19 s (64 k-points, light settings) to 58 s (36 k-points, spin-polarised) on 4 vCPUs (Intel Xeon), summing to 1.7 min.", "r²SCAN+rVV10 single point, 14 runs (spin-polarised): from 8 s (18 atoms, 72 k-points, light settings) to 2.6 min (72 atoms, 128 k-points) on 16 vCPUs, summing to 9.5 min.", "r²SCAN+rVV10 relaxation (18 atoms, 72 k-points, spin-polarised, 7 steps): 71 s on 16 vCPUs (Intel Xeon).", "r²SCAN+rVV10 single point with band energies, 2 runs (18 atoms, 512 k-points, spin-polarised): 39 s (bands at 78 k-points) and 68 s (bands at 3 k-points) on 16 vCPUs.", "r²SCAN+rVV10 single point with density of states (18 atoms, 75 k-points, 600-point k-mesh for the density of states, spin-polarised): 45 s on 16 vCPUs (Intel Xeon).", "r²SCAN+rVV10+SOC single point with density of states (18 atoms, 75 k-points, 600-point k-mesh for the density of states): 97 s on 16 vCPUs (Intel Xeon).", "Together these used 4.1 vCPU-hours."]}}